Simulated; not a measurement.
{"material": "amorphous SiO₂/largely crystalline HfO₂ with an oxide layer of 75% Pa and 25% Eu", "family": "dipole layers between amorphous silica and largely crystalline hafnia", "design": {"dopant": "Pa", "codopant": "Eu", "share": 25}, "added_cations_1e14_per_cm2": {"Eu": 1.81, "Pa": 5.44}, "method": "Learned potentials made this structure. NEP89 quenched the two films, and PET-MAD relaxed them, and then, with every mass set to 25 u, melted the middle of the stack at 5000 K, held it at 3200 K for 4.5 ps, cooled it to 1400 K in 9 ps and then to 100 K, and relaxed it. r²SCAN in VASP at 420 eV (PAW, Γ point, dipole correction) then relaxed it for up to 12 steps, towards 0.12 eV/Å. Atoms tagged 0 stayed where the potentials put them, and those tagged 2 moved as one body. A threshold shift is the vacuum step of a blank, which is the same stack with a layer of HfO₂, less this stack's. The learned potential is poor for open 4f shells, so it melted Y in place of Eu, and only the DFT relaxation tells the two apart. There Eu is trivalent, with its 4f electrons held in the core, so their levels are left out of the gap. Our DFT code has no PAW file of Eu, Gd or Yb with 4f in the core, so VASP calculated these cells. The undoped ones are our DFT code's.", "check_against_measurements": "This method missed its check: for six elements, differences between mean shifts were 0.32 V off, where 0.25 was allowed and predicting no change gives 0.44. That supports a large change's direction, and not its size. The other quantities are unchecked. No measured shift was compared for Eu. No measured shift was compared for Pa.", "limits": "There is no silicon channel, gate metal or fixed charge, and the layer was put at the interface by hand. The potentials have no explicit long-range electrostatics. PET-MAD's energies favour large dipoles more than r²SCAN's do, so it probably exaggerates differences between layers. The slab's free faces can set its gap. The melt's height is fixed by an assumed volume for each oxide, which the added thickness mostly repeats.", "note": "This is one small glass. Its step scatters from glass to glass by 0.6 to 1.2 V, depending on the layer, so only the mean of many is a prediction. A state's shares are of its weight inside VASP's PAW spheres, and another division would give other shares.", "zero_of_the_shifts": "The blank only adds HfO₂ to HfO₂, which should shift nothing, yet its vacuum step lies 0.26 ± 0.05 V from that of the stack with no layer, for an unknown cause. So the zero of these shifts is unsure by about that much, and those from the blank were mostly more negative than the measured ones.", "threshold_shift_of_all_cells_V": {"mean": -0.34, "standard_error": 0.055, "cells": 128, "mean_from_the_stack_with_no_layer": -0.075}, "r2SCAN": {"vacuum_step_hafnia_less_silica_eV": -1.606, "slab_gap_eV": 2.364, "highest_filled_state_shares": {"Si": 0.01, "O": 0.85, "Hf": 0.01, "Pa": 0.06, "Eu": 0.07}, "lowest_empty_state_shares": {"Si": 0.0, "O": 0.02, "Hf": 0.01, "Pa": 0.97, "Eu": 0.0}, "threshold_shift_V": -0.416, "largest_force_left_eV_per_angstrom": 1.291, "dopants": {"Eu": {"effective_coordination_number": 6.04, "oxygen_bond_angstrom": 2.352, "share_of_its_oxygens_on_Si": 0.54, "share_of_its_oxygens_on_Hf": 0.46}, "Pa": {"effective_coordination_number": 5.27, "oxygen_bond_angstrom": 2.177, "share_of_its_oxygens_on_Si": 0.17, "share_of_its_oxygens_on_Hf": 0.76}}, "Si_O_Si_bridges": 42, "oxygens_on_one_Si": 12, "O_O_bonds": 0}, "structure_from_the_learned_potentials": {"cell_angstrom": [10.5, 10.5, 29.0], "elements": "Si O O Si O O Si O O O O O O O O O O O Si Si O Si O O O O Si Si O O Si O O Si Si O Si O Si Si O O O O Si Si O O O O O O O Si Si O O O Si Si Si O O Si O O O Si O O O Si O Hf Hf O Hf O O O Hf O O Hf O O O O O O Hf Hf Hf O O O O Hf O Hf Hf O O Hf Hf O O Hf O Hf Hf O Hf O Hf O Hf O O O O O Hf O O Hf O O O Hf O O O O O O O O O O O Hf O Hf Pa O O Eu O Pa O O O O O O Eu Pa O Pa O O Pa O O O O O Pa O", "tags": "11011001011100100110111101100100010001010000011110010010001101101000101011122212211221222112121122221112122112222112111122112212112121122122111211111111111111111111111111", "positions_angstrom": [[0.42, 10.139, 16.134], [3.548, 6.684, 9.536], [6.627, 9.704, 5.149], [8.998, 0.829, 10.773], [7.11, 7.361, 15.467], [6.718, 4.893, 7.343], [4.509, 2.993, 8.056], [5.886, 2.923, 8.907], [7.6, 8.615, 7.441], [1.235, 2.119, 13.23], [10.148, 4.416, 17.897], [8.389, 10.34, 9.591], [5.556, 5.339, 5.006], [1.045, 4.351, 5.667], [3.942, 9.864, 9.652], [8.348, 3.036, 8.006], [1.243, 9.675, 5.28], [7.554, 4.699, 9.89], [2.543, 6.958, 10.762], [0.204, 8.68, 6.056], [2.819, 8.395, 11.452], [6.674, 7.877, 11.538], [0.6, 1.083, 15.445], [1.052, 7.141, 10.045], [4.457, 6.346, 7.125], [7.894, 0.842, 11.995], [2.632, 9.76, 10.612], [7.862, 9.688, 6.226], [9.864, 2.401, 5.969], [10.489, 4.601, 10.047], [4.021, 10.445, 8.166], [7.293, 3.114, 5.558], [2.915, 6.08, 5.033], [0.26, 3.121, 9.568], [3.371, 5.82, 8.188], [4.822, 3.277, 6.477], [7.117, 3.914, 8.587], [7.795, 8.791, 12.264], [1.555, 5.878, 5.922], [7.395, 4.787, 11.482], [3.652, 4.265, 8.606], [3.831, 10.454, 5.045], [1.917, 5.953, 7.503], [3.85, 1.557, 8.255], [6.113, 4.17, 6.004], [1.205, 1.418, 11.783], [6.728, 8.241, 9.935], [4.439, 8.383, 15.748], [0.473, 8.79, 15.227], [1.891, 1.73, 5.898], [5.171, 9.845, 7.184], [1.392, 2.444, 10.543], [8.015, 0.734, 6.714], [0.844, 2.901, 6.403], [7.635, 10.152, 13.133], [9.223, 9.119, 5.548], [2.683, 10.059, 7.33], [0.941, 3.118, 8.016], [0.361, 8.404, 9.209], [7.959, 8.838, 9.071], [2.395, 0.167, 5.843], [2.421, 5.79, 11.851], [7.092, 6.344, 11.76], [8.362, 2.306, 6.535], [1.248, 9.64, 9.779], [4.749, 7.971, 5.126], [0.517, 7.113, 5.665], [4.431, 6.442, 5.511], [9.314, 8.012, 9.504], [0.293, 8.938, 7.663], [9.44, 2.175, 9.99], [5.069, 9.499, 5.585], [3.618, 3.416, 14.104], [2.606, 1.838, 14.784], [2.295, 7.875, 15.855], [3.512, 9.229, 22.175], [4.629, 7.481, 22.464], [5.994, 0.478, 23.936], [6.121, 2.502, 15.911], [3.51, 5.735, 22.175], [4.627, 0.48, 22.461], [9.358, 3.852, 20.286], [4.125, 1.631, 19.262], [7.293, 9.224, 23.564], [3.512, 2.232, 22.173], [9.747, 7.62, 20.307], [8.762, 5.727, 22.175], [6.038, 2.224, 21.977], [8.437, 0.474, 23.986], [7.382, 5.36, 19.543], [4.458, 9.08, 13.833], [2.044, 9.228, 23.568], [9.389, 5.896, 19.189], [3.188, 3.982, 23.987], [8.263, 2.36, 14.37], [5.296, 3.947, 20.283], [8.437, 3.972, 23.985], [4.627, 3.983, 22.461], [8.442, 7.476, 23.992], [7.289, 2.223, 23.562], [2.52, 0.618, 18.366], [5.723, 7.396, 17.986], [1.052, 6.114, 19.332], [2.041, 2.23, 23.563], [5.397, 6.563, 16.113], [0.745, 3.98, 23.937], [8.764, 9.224, 22.175], [9.359, 9.308, 19.164], [1.084, 9.484, 19.173], [9.881, 7.476, 22.467], [9.877, 3.975, 22.462], [0.792, 9.219, 21.984], [7.292, 5.725, 23.564], [1.155, 2.006, 18.643], [2.856, 5.279, 13.869], [3.193, 7.482, 23.994], [9.746, 2.372, 18.808], [0.934, 4.799, 13.814], [3.701, 9.623, 19.274], [7.418, 9.276, 19.391], [6.04, 9.222, 21.98], [6.0, 7.476, 23.938], [5.64, 9.245, 18.662], [3.543, 4.664, 18.63], [5.995, 3.979, 23.936], [2.041, 5.731, 23.567], [9.105, 7.245, 17.75], [0.788, 2.224, 21.979], [9.63, 10.037, 17.167], [7.252, 3.495, 20.502], [6.039, 5.726, 21.979], [6.144, 10.311, 13.836], [0.79, 5.724, 21.982], [0.806, 6.407, 16.181], [1.943, 9.887, 16.794], [3.188, 0.482, 23.986], [8.761, 2.223, 22.172], [2.713, 7.394, 17.864], [0.75, 7.475, 23.943], [0.746, 0.48, 23.937], [3.31, 5.832, 15.878], [5.342, 5.716, 19.229], [4.353, 7.245, 20.269], [9.878, 0.474, 22.462], [5.18, 2.534, 17.822], [9.532, 0.653, 19.984], [8.59, 10.064, 14.44], [10.495, 5.593, 11.933], [5.274, 8.152, 12.253], [9.195, 7.172, 15.436], [9.111, 2.206, 16.879], [7.314, 2.42, 18.944], [5.965, 0.241, 17.426], [8.668, 4.42, 12.411], [3.306, 0.108, 14.215], [3.395, 1.716, 16.797], [7.642, 0.735, 15.974], [2.246, 7.931, 19.823], [1.525, 3.466, 15.987], [10.081, 3.275, 15.184], [8.572, 4.83, 15.28], [6.224, 3.861, 12.133], [6.716, 3.839, 14.203], [9.609, 6.946, 13.563], [2.881, 7.475, 13.979], [2.536, 0.469, 11.642], [5.46, 5.459, 14.366], [5.696, 4.892, 17.329], [1.837, 5.059, 17.57], [10.38, 0.47, 11.59]]}, "structure_after_r2SCAN": {"cell_angstrom": [10.5, 10.5, 29.0], "elements": "Si O O Si O O Si O O O O O O O O O O O Si Si O Si O O O O Si Si O O Si O O Si Si O Si O Si Si O O O O Si Si O O O O O O O Si Si O O O Si Si Si O O Si O O O Si O O O Si O Hf Hf O Hf O O O Hf O O Hf O O O O O O Hf Hf Hf O O O O Hf O Hf Hf O O Hf Hf O O Hf O Hf Hf O Hf O Hf O Hf O O O O O Hf O O Hf O O O Hf O O O O O O O O O O O Hf O Hf Pa O O Eu O Pa O O O O O O Eu Pa O Pa O O Pa O O O O O Pa O", "tags": "11011001011100100110111101100100010001010000011110010010001101101000101011122212211221222112121122221112122112222112111122112212112121122122111211111111111111111111111111", "positions_angstrom": [[0.646, 10.729, 16.136], [3.475, 6.576, 9.615], [6.627, 9.704, 5.149], [9.192, 0.853, 10.75], [7.249, 7.925, 15.46], [6.718, 4.893, 7.343], [4.509, 2.993, 8.056], [5.893, 2.916, 8.902], [7.6, 8.615, 7.441], [1.556, 2.303, 13.113], [10.344, 4.892, 17.637], [8.669, 10.378, 9.517], [5.556, 5.339, 5.006], [1.045, 4.351, 5.667], [3.921, 9.8, 9.613], [8.348, 3.036, 8.006], [1.243, 9.675, 5.28], [7.422, 4.838, 9.863], [2.444, 6.904, 10.81], [0.204, 8.68, 6.056], [2.75, 8.349, 11.421], [6.357, 8.233, 11.391], [0.775, 1.722, 15.513], [1.0, 7.126, 9.997], [4.457, 6.346, 7.125], [8.041, 0.754, 11.92], [2.642, 9.714, 10.603], [7.862, 9.688, 6.226], [9.864, 2.401, 5.969], [10.495, 4.618, 10.009], [4.021, 10.445, 8.166], [7.293, 3.114, 5.558], [2.915, 6.08, 5.033], [0.346, 3.147, 9.562], [3.371, 5.82, 8.188], [4.822, 3.277, 6.477], [7.117, 3.914, 8.587], [7.631, 8.692, 12.337], [1.555, 5.878, 5.922], [6.838, 5.194, 11.33], [3.652, 4.265, 8.606], [3.831, 10.454, 5.045], [1.917, 5.953, 7.503], [3.85, 1.557, 8.255], [6.113, 4.17, 6.004], [1.414, 1.501, 11.747], [6.688, 8.644, 9.858], [4.574, 8.794, 15.655], [0.658, 9.364, 15.247], [1.891, 1.73, 5.898], [5.171, 9.845, 7.184], [1.531, 2.47, 10.458], [8.015, 0.734, 6.714], [0.844, 2.901, 6.403], [7.764, 10.146, 13.097], [9.223, 9.119, 5.548], [2.683, 10.059, 7.33], [0.941, 3.118, 8.016], [0.341, 8.42, 9.205], [8.027, 8.939, 9.029], [2.395, 0.167, 5.843], [2.151, 5.896, 12.035], [6.101, 6.631, 11.368], [8.362, 2.306, 6.535], [1.214, 9.652, 9.81], [4.749, 7.971, 5.126], [0.517, 7.113, 5.665], [4.431, 6.442, 5.511], [9.283, 7.98, 9.514], [0.293, 8.938, 7.663], [9.523, 2.239, 10.006], [5.069, 9.499, 5.585], [3.579, 4.109, 14.008], [2.741, 2.45, 14.715], [2.446, 8.422, 15.762], [3.641, 9.937, 22.0], [4.758, 8.189, 22.288], [6.123, 1.186, 23.761], [6.301, 2.882, 15.823], [3.639, 6.442, 22.0], [4.756, 1.188, 22.286], [9.557, 4.523, 20.123], [4.34, 2.146, 19.209], [7.422, 9.931, 23.389], [3.641, 2.94, 21.998], [9.807, 8.211, 20.13], [8.891, 6.435, 22.0], [6.167, 2.932, 21.802], [8.566, 1.182, 23.811], [7.548, 5.951, 19.405], [4.584, 9.647, 13.83], [2.173, 9.936, 23.393], [9.505, 6.511, 18.97], [3.317, 4.69, 23.812], [8.51, 2.769, 14.324], [5.461, 4.533, 20.145], [8.566, 4.68, 23.81], [4.756, 4.69, 22.286], [8.57, 8.184, 23.817], [7.418, 2.931, 23.387], [2.731, 1.266, 18.266], [5.909, 7.9, 17.91], [1.051, 6.791, 19.027], [2.17, 2.938, 23.388], [5.557, 6.995, 16.079], [0.874, 4.688, 23.762], [8.892, 9.931, 22.0], [9.532, 9.957, 19.112], [1.196, 10.02, 19.081], [10.01, 8.183, 22.292], [10.006, 4.683, 22.287], [0.921, 9.927, 21.809], [7.421, 6.432, 23.389], [1.313, 2.602, 18.544], [2.369, 5.67, 14.167], [3.322, 8.19, 23.819], [9.905, 2.956, 18.779], [0.451, 4.917, 13.75], [3.747, 10.177, 19.141], [7.603, 9.842, 19.225], [6.169, 9.93, 21.805], [6.129, 8.184, 23.762], [5.741, 9.649, 18.767], [3.48, 5.898, 19.066], [6.124, 4.686, 23.76], [2.17, 6.438, 23.392], [9.279, 7.716, 17.461], [0.917, 2.932, 21.804], [9.821, 10.586, 17.123], [7.426, 4.144, 20.403], [6.168, 6.433, 21.804], [6.393, 10.583, 13.929], [0.918, 6.432, 21.806], [1.108, 6.79, 15.818], [2.168, 10.502, 16.742], [3.316, 1.189, 23.811], [8.89, 2.931, 21.996], [2.773, 8.038, 17.759], [0.879, 8.183, 23.767], [0.875, 1.188, 23.762], [3.552, 6.31, 15.99], [5.485, 6.365, 19.279], [4.75, 8.132, 20.143], [10.006, 1.182, 22.287], [5.508, 2.97, 17.749], [9.708, 1.268, 19.961], [8.773, 10.063, 14.372], [10.219, 5.836, 11.748], [5.119, 9.038, 12.027], [9.306, 7.791, 15.198], [9.151, 2.623, 16.95], [7.52, 2.986, 18.934], [6.079, 0.714, 17.464], [8.127, 5.262, 12.351], [3.601, 0.729, 14.281], [3.58, 2.392, 16.772], [7.781, 1.01, 15.86], [2.365, 8.491, 19.687], [1.821, 4.259, 15.752], [10.096, 3.851, 15.427], [8.55, 5.297, 15.186], [5.995, 4.047, 12.085], [6.898, 4.182, 14.053], [9.94, 7.497, 13.391], [2.927, 7.804, 13.972], [2.661, 0.44, 11.626], [5.891, 5.863, 14.468], [5.611, 5.302, 17.452], [2.097, 5.619, 17.523], [10.541, 0.6, 11.644]]}, "run_times": ["melt and quench of 2 cells with the learned potential PET-MAD, 64 runs (170 atoms): 2,748 to 5,863 s each on 4 vCPUs (AMD EPYC, Intel Xeon).", "r²SCAN relaxation in VASP, 128 runs (170 atoms): 1,240 to 6,112 s each on 16 vCPUs (AMD EPYC, Intel Xeon).", "HSE06 single point in VASP, 4 runs (170 atoms): 1,778 to 3,280 s each on 16 vCPUs (AMD EPYC)."]}